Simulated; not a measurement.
{"series": "β-Hydride elimination from X in WX5, in the gas", "what_changes": "the ligand X", "about": "These values are gathered from the members' own records, and the series may have further members that aren't given here. A pair of members is compared in the methods that have both. The methods disagree on it if two put it in opposite orders, each by more than any stated margin, and it's otherwise too close to tell if one is within that margin. Signs are counted likewise. A percentage is null where the mean size is within the margin. Agreement between methods doesn't show that they're right.", "quantities": [{"quantity": "the reaction's enthalpy at 298 K, in kJ/mol", "methods_and_checks": ["Single points, in Gaussian bases, on PBE0-D3(BJ) structures, with shared vibrational and spin–orbit terms. CCSD(T) is in a triple-zeta basis, with MP2's correction to quadruple zeta. A member may never have been made. The check that follows covers only the members that are marked as within it. On 16 measured enthalpies of reductive elimination (of H2, CH4, SiH4 or a halogen, mostly from groups 13 and 14), ωB97M-V is off by a mean of 11 kJ/mol (3.7%), and passes the marks that were set beforehand."], "members": [{"member": "WEt5 (X = Et)", "ωB97M-V": 83.1, "PBE0-D3(BJ)": 102.4, "r²SCAN-D4": 94.3, "ωB97M(2)": 87.9}, {"member": "W(NMe2)5 (X = NMe2, dimethylamido)", "ωB97M-V": 125.4, "PBE0-D3(BJ)": 135.2, "r²SCAN-D4": 134.6, "ωB97M(2)": 136.1}, {"member": "W(NEtMe)5 (X = NEtMe, ethylmethylamido)", "ωB97M-V": 104.6, "PBE0-D3(BJ)": 110.9, "r²SCAN-D4": 109.3, "ωB97M(2)": 109.2}, {"member": "W(NEt2)5 (X = NEt2, diethylamido)", "ωB97M-V": 79.8, "PBE0-D3(BJ)": 86.0, "r²SCAN-D4": 86.3, "ωB97M(2)": 90.0}, {"member": "W(OMe)5 (X = OMe, methoxo)", "note": "Without the double hybrid the functionals' values of the barrier still span 56 kJ/mol, and no CCSD(T) decides between them.", "ωB97M-V": 194.1, "PBE0-D3(BJ)": 203.0, "r²SCAN-D4": 206.2, "ωB97M(2)": 199.6}, {"member": "W(OEt)5 (X = OEt, ethoxo)", "ωB97M-V": 174.2, "PBE0-D3(BJ)": 179.0, "r²SCAN-D4": 180.8, "ωB97M(2)": 181.1}, {"member": "W(OiPr)5 (X = OiPr, isopropoxo)", "ωB97M-V": 162.2, "PBE0-D3(BJ)": 165.6, "r²SCAN-D4": 166.3, "ωB97M(2)": 170.9}], "agreement": {"margin": 4.0, "all methods": {"on_each_member's_sign": {"agree": 7, "disagree": 0}, "on_each_pair's_order": {"agree": 20, "disagree": 0, "too_close_to_tell": 1}}, "PBE0-D3(BJ) against ωB97M-V": {"on_each_member's_sign": {"agree": 7, "disagree": 0}, "on_each_pair's_order": {"agree": 20, "disagree": 0, "too_close_to_tell": 1}, "mean_difference": 8.39, "mean_absolute_difference_as_percent_of_the_mean_size": 6.4, "mean_absolute_difference_in_changes_between_members_as_percent_of_their_mean_size": 10.4}, "r²SCAN-D4 against ωB97M-V": {"on_each_member's_sign": {"agree": 7, "disagree": 0}, "on_each_pair's_order": {"agree": 20, "disagree": 0, "too_close_to_tell": 1}, "mean_difference": 7.77, "mean_absolute_difference_as_percent_of_the_mean_size": 5.9, "mean_absolute_difference_in_changes_between_members_as_percent_of_their_mean_size": 6.8}, "ωB97M(2) against ωB97M-V": {"on_each_member's_sign": {"agree": 7, "disagree": 0}, "on_each_pair's_order": {"agree": 20, "disagree": 0, "too_close_to_tell": 1}, "mean_difference": 7.34, "mean_absolute_difference_as_percent_of_the_mean_size": 5.6, "mean_absolute_difference_in_changes_between_members_as_percent_of_their_mean_size": 5.5}}}, {"quantity": "the saddle point's enthalpy over the separate reactants at 298 K, in kJ/mol", "methods_and_checks": ["Single points, in Gaussian bases, on PBE0-D3(BJ) structures, with shared vibrational and spin–orbit terms. CCSD(T) is in a triple-zeta basis, with MP2's correction to quadruple zeta. A member may never have been made. The check that follows covers only the members that are marked as within it. A check on 9 measured activation energies (of β-hydride elimination from alkyls of B, Al and Ga, and of the decay of SiH4, Si2H6 and GeH4) missed its marks, as only 5 gave a saddle in PBE0. With ωB97M-V added for such saddles, 9 of the same cases give one, and ωB97M-V is off by a mean of 10 kJ/mol (6.3%), and most on Si2H6, whose saddle lies under its products. Its changes between like molecules are 83% off, and too few are clear for a verdict."], "members": [{"member": "WEt5 (X = Et)", "ωB97M-V": 87.2, "PBE0-D3(BJ)": 97.3, "r²SCAN-D4": 87.5, "ωB97M(2)": 88.1}, {"member": "W(NMe2)5 (X = NMe2, dimethylamido)", "note": "In enthalpy the saddle lies below the separate products, so parting those takes more than this barrier.", "ωB97M-V": 123.9, "PBE0-D3(BJ)": 135.8, "r²SCAN-D4": 123.0, "ωB97M(2)": 127.2}, {"member": "W(NEtMe)5 (X = NEtMe, ethylmethylamido)", "ωB97M-V": 110.4, "PBE0-D3(BJ)": 119.0, "r²SCAN-D4": 103.1, "ωB97M(2)": 108.8}, {"member": "W(NEt2)5 (X = NEt2, diethylamido)", "ωB97M-V": 153.8, "PBE0-D3(BJ)": 159.4, "r²SCAN-D4": 142.3, "ωB97M(2)": 154.6}, {"member": "W(OMe)5 (X = OMe, methoxo)", "note": "Without the double hybrid the functionals' values of the barrier still span 56 kJ/mol, and no CCSD(T) decides between them.", "ωB97M-V": 203.7, "PBE0-D3(BJ)": 180.2, "r²SCAN-D4": 148.1, "ωB97M(2)": 193.5}, {"member": "W(OEt)5 (X = OEt, ethoxo)", "note": "In enthalpy the saddle lies below the separate products, so parting those takes more than this barrier.", "ωB97M-V": 162.4, "PBE0-D3(BJ)": 166.4, "r²SCAN-D4": 150.0, "ωB97M(2)": 163.4}, {"member": "W(OiPr)5 (X = OiPr, isopropoxo)", "note": "In enthalpy the saddle lies below the separate products, so parting those takes more than this barrier.", "ωB97M-V": 150.5, "PBE0-D3(BJ)": 163.4, "r²SCAN-D4": 151.4, "ωB97M(2)": 156.8}], "agreement": {"margin": 4.0, "all methods": {"on_each_member's_sign": {"agree": 7, "disagree": 0}, "on_each_pair's_order": {"agree": 17, "disagree": 0, "too_close_to_tell": 4}}, "PBE0-D3(BJ) against ωB97M-V": {"on_each_member's_sign": {"agree": 7, "disagree": 0}, "on_each_pair's_order": {"agree": 19, "disagree": 0, "too_close_to_tell": 2}, "mean_difference": 4.23, "mean_absolute_difference_as_percent_of_the_mean_size": 7.7, "mean_absolute_difference_in_changes_between_members_as_percent_of_their_mean_size": 26.8}, "r²SCAN-D4 against ωB97M-V": {"on_each_member's_sign": {"agree": 7, "disagree": 0}, "on_each_pair's_order": {"agree": 17, "disagree": 0, "too_close_to_tell": 4}, "mean_difference": -12.4, "mean_absolute_difference_as_percent_of_the_mean_size": 9.0, "mean_absolute_difference_in_changes_between_members_as_percent_of_their_mean_size": 42.5}, "ωB97M(2) against ωB97M-V": {"on_each_member's_sign": {"agree": 7, "disagree": 0}, "on_each_pair's_order": {"agree": 20, "disagree": 0, "too_close_to_tell": 1}, "mean_difference": 0.0714, "mean_absolute_difference_as_percent_of_the_mean_size": 2.4, "mean_absolute_difference_in_changes_between_members_as_percent_of_their_mean_size": 12.3}}}]}